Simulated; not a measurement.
{"series": "Guests making the same hops into vacancies of amorphous Ti₄₂Si₈N₅₀, in which only the guest changes", "guest": "Ru", "host": "amorphous Ti₄₂Si₈N₅₀", "what": "One Ru atom on a site of Ti, hopping into a vacancy of that site's element beside it. A real glass needn't diffuse by vacancies, which can close up, above all when it's warm.", "method": "Plane-wave PAW DFT in our DFT code, in neutral cells at the host's own lattice, with a Gaussian smearing of 0.1 eV and no vibrational terms. r²SCAN relaxed the atoms to about 0.025 eV/Å, and ran climbing-image elastic bands to 0.06, at the one k-point (¼, ¼, ¼) and without the program's default test that a top has only one unstable direction. Its energies are single points with a search for lower electronic states, on a shifted 2×2×2 mesh, with a smooth cutoff centred on 510 eV, and are extrapolated to no smearing. PBEsol and RPBE have the same structures, scaled to the host's volume in that functional, with no relaxation or search of their own, so a very low barrier can come out negative. They start from r²SCAN's state, or for a foreign guest from V to Ni afresh, with a moment on it.", "search": "The learned potential PET-MAD-S 1.6 tried 24 random vacancies, each with up to three of its nearest like atoms. 20 stayed open at both ends of a hop with a barrier, and each took its easiest such hop. r²SCAN ran 12 of them for the host's own atom, and these are among those that it confirmed. So they aren't a fair sample of all its sites, and probably favour that atom over a guest. A guest starts from that atom's band. The potential also relaxed three bowed paths for it, and r²SCAN ran the lowest that went another way, if that was about as low. Other neighbours' hops, and the vacancy's way back round the guest, weren't tried.", "definitions": "The substitution energy is that of exchanging a host atom for the guest, with both elements as reservoirs. It and the binding count from any lower state to which the host relaxed once its atom was put back (host_settled_by_eV). A vacancy's formation energy is against its own element too. The binding is positive where the guest makes the vacancy cheaper to form. The barrier is the path's top over its start. The activation over the host's own atom is the guest's barrier, less that atom's on the same hop and less the binding. An element's reference is its crystal, relaxed in each functional: hexagonal close-packed Ru; hexagonal close-packed Ti. A rate is (kT/h) exp(−barrier/kT), with that prefactor assumed, for a guest that is already at the start. It ignores the hop back, and so is no rate of diffusion. Neighbours lie within 0.45 Å of the sum of the two covalent radii. Charges and volumes are Bader's, and are null where the program warned of unstable basins at or beside the guest, and for Be, whose charges proved erratic. Moments are Hirshfeld's, and in a host that is otherwise no magnet a small one on the cell alone may be an artefact. atoms_near lists those within 3.6 Å of the guest, by their x, y and z from it in Å. band is at the one k-point, and gives each image's distance of the guest from its start in Å, and its energy in eV. Of the other bands, an unfinished one was usually stopped as too high, so its top is no saddle, and one to no well ends under 0.05 eV below its top. band's_warnings are the program's own codes. estimated_change_at_a_relaxed_volume_eV comes from the pressures and the bulk modulus, and isn't included in any value.", "lab_check": "This sort of host hasn't been checked. In metallic glasses, changes between guests in the main method's mean activation over the host's own atom missed those in measured activation energies of diffusion by 105% of their size.", "known_errors": "Sites differ, and one guest's barriers in one host scatter by a median 60% of their mean. A missed path leaves a barrier too high. Twice as many bowed paths from another seed moved 48 barriers by a mean of 0.000 eV (0.0% of their mean size). Going from the one k-point to the mesh moved 1309 barriers of voids and vacancies by a mean of 0.05 eV (5% of their mean size), and a 3×3×3 mesh then moved 16 voids' barriers by a mean of 0.02 eV (1% of their mean size). VASP's r²SCAN, on the same structures, differed from 23 barriers by a mean of 0.005 eV (0.5% of their mean size). The test of a top's order left 13 voids' barriers unchanged, 12 of them in metallic glasses. Three more, in trial cells of nitrides, gave no comparison, as the repeat found a lower start. No larger cell was tried.", "the_host": {"cells": "3 periodic cells with no surface, chosen from four or five for a low energy and no strong Bragg peak, though so small a cell can be partly ordered or demixed. Learned potentials quenched them from the melt (NEP89, under 1 GPa, at about 100 and 400 K/ps; PET-MAD-S 1.6 at about 200 K/ps), with springs to keep hot anions from pairing. The learned PET-MAD-S 1.6 annealed each briefly and kept whichever of 560 or more local disturbances, swaps of unlike atoms among them, lowered it, and r²SCAN relaxed it to about zero stress. Such a glass can still settle further, and a deposited film can be more porous, less pure or crystalline.", "atoms_in_a_cell": {"N": 60, "Si": 10, "Ti": 50}, "in_r²SCAN_without_spin": {"density_g_cm3": 4.37, "one_cell's_rough_bulk_modulus_GPa": 180, "states_at_the_Fermi_level_per_eV_and_atom": 0.34, "mean_Bader_charges_e": {"N": -1.82, "Si": 1.97, "Ti": 1.79}}}, "over_the_hops": {"on_Ti_sites": {"substitution_energy_eV": {"count": 4, "mean": {"r²SCAN": 2.75, "RPBE": 2.63}, "r²SCAN's_range": [1.8, 3.94], "r²SCAN's_standard_error": 0.45, "methods'_agreement_beyond_0.05_eV": {"on_each_member's_sign": {"agree": 4, "disagree": 0}, "on_each_pair's_order": {"agree": 6, "disagree": 0}}}, "activation_over_the_host's_own_atom_eV": {"count": 3, "mean": {"r²SCAN": 0.2, "PBEsol": 0.16, "RPBE": 0.08}, "r²SCAN's_range": [-1.31, 2.12], "r²SCAN's_standard_error": 1.01, "methods'_agreement_beyond_0.05_eV": {"on_each_member's_sign": {"agree": 3, "disagree": 0}, "on_each_pair's_order": {"agree": 3, "disagree": 0}}}}}, "hops": [{"hop": 1, "cell": 1, "between_sites_of": "Ti", "substitution_energy_eV": {"r²SCAN": 2.76, "PBEsol": 2.98, "RPBE": 2.62}, "activation_over_the_host's_own_atom_eV": {"r²SCAN": -0.22, "PBEsol": -0.42, "RPBE": -0.27}, "barrier_of_the_host's_own_atom_eV": {"r²SCAN": 1.4, "PBEsol": 1.41, "RPBE": 1.25}, "vacancy's_formation_energy_with_no_guest_eV": {"r²SCAN": 3.11, "PBEsol": 3.57, "RPBE": 2.77}, "in_r²SCAN": {"with_no_vacancy": {"distance_from_the_site_Å": 0.7, "neighbours": {"N": {"count": 3, "shortest_Å": 1.95, "mean_Å": 2.02}, "Ti": {"count": 8, "shortest_Å": 2.6, "mean_Å": 2.8}}, "charge_e": 0.03, "volume_Å³": 15.8, "moment_μB": 0.0}, "at_the_start": {"neighbours": {"N": {"count": 3, "shortest_Å": 1.96, "mean_Å": 2.03}, "Ti": {"count": 7, "shortest_Å": 2.58, "mean_Å": 2.79}}, "charge_e": 0.13, "volume_Å³": 16.3, "moment_μB": 0.0, "cell's_moment_μB": 0.4, "atoms_near": "N -1.25 0.67 -1.36; N -1.18 -0.96 1.36; N 1.94 -0.65 0.36; Ti -2.57 -0.17 0.17; N 0.43 2.05 1.64; Ti -0.27 -0.64 -2.60; Ti 1.44 -2.16 -0.80; Ti 2.41 0.61 -1.16; Ti -1.08 -2.54 0.11; Ti -0.05 2.24 -1.84; N 1.71 -0.88 -2.38; N 1.71 2.47 -0.95; Ti -1.05 0.36 2.97; N -0.67 -2.63 -2.02; Si 1.57 2.94 0.69; N -1.32 3.21 -0.04; Si -1.09 2.90 1.63; N -2.40 1.74 1.90; N -2.89 -1.92 -0.75"}, "at_the_top": {"neighbours": {"N": {"count": 4, "shortest_Å": 1.99, "mean_Å": 2.19}, "Si": {"count": 1, "shortest_Å": 2.96, "mean_Å": 2.96}, "Ti": {"count": 6, "shortest_Å": 2.51, "mean_Å": 2.91}}, "charge_e": 0.27, "volume_Å³": 17.2, "moment_μB": 0.6, "cell's_moment_μB": 1.9, "moment's_size_in_each_method_μB": {"r²SCAN": 0.6, "PBEsol": 0.0, "RPBE": 0.0}, "atoms_near": "N 1.29 -1.04 -1.11; N -0.56 2.02 0.26; N -2.01 -0.93 -0.12; N 1.44 -0.47 1.89; Ti 2.51 -0.04 0.09; Ti 0.63 1.67 1.92; Ti -2.07 0.31 1.68; Ti 1.43 0.44 -2.41; Si 0.62 2.81 -0.70; N -1.28 -1.51 2.33; Ti 0.62 -2.42 -2.19; N -1.09 1.57 2.73; N 0.75 2.33 -2.33; N 2.09 2.66 0.32; Ti -2.04 -2.57 -1.18; Si -2.10 2.84 0.31"}, "moving_most_across_the_top": "the guest", "at_the_end": {"neighbours": {"N": {"count": 4, "shortest_Å": 2.04, "mean_Å": 2.09}, "Si": {"count": 1, "shortest_Å": 2.49, "mean_Å": 2.49}, "Ti": {"count": 8, "shortest_Å": 2.69, "mean_Å": 2.93}}, "charge_e": 0.28, "volume_Å³": 15.2, "moment_μB": 0.0}, "jump_Å": 2.52, "neighbours_left_behind": 5, "other_atoms_that_moved_over_1_Å": [], "band": [[0.0, 0.0], [0.2, 0.66], [0.9, 0.97], [1.3, 0.98], [1.3, 1.0], [1.6, 1.03], [2.1, 0.74], [2.5, -1.25], [2.5, -1.55], [2.5, -1.54]], "other_bands'_tops_eV": ["1.04"], "moved_with_spin": false, "rise_in_the_cell's_pressure_from_start_to_top_GPa": 0.54, "estimated_change_at_a_relaxed_volume_eV": {"barrier": 0.0}}}, {"hop": 2, "cell": 1, "between_sites_of": "Ti", "substitution_energy_eV": {"r²SCAN": 2.5, "PBEsol": 2.55, "RPBE": 2.49}, "activation_over_the_host's_own_atom_eV": {"r²SCAN": -1.31, "PBEsol": -1.35, "RPBE": -1.38}, "barrier_of_the_host's_own_atom_eV": {"r²SCAN": 1.17, "PBEsol": 1.16, "RPBE": 1.02}, "in_r²SCAN": {"with_no_vacancy": {"distance_from_the_site_Å": 0.6, "neighbours": {"N": {"count": 4, "shortest_Å": 1.97, "mean_Å": 2.1}, "Ti": {"count": 8, "shortest_Å": 2.49, "mean_Å": 2.88}}, "charge_e": 0.33, "volume_Å³": 16.4, "moment_μB": 0.0, "cell's_moment_μB": 0.2}, "at_the_start": {"neighbours": {"N": {"count": 3, "shortest_Å": 1.92, "mean_Å": 1.96}, "Si": {"count": 1, "shortest_Å": 2.57, "mean_Å": 2.57}, "Ti": {"count": 7, "shortest_Å": 2.58, "mean_Å": 2.94}}, "charge_e": 0.28, "volume_Å³": 16.5, "moment_μB": 0.0, "cell's_moment_μB": 0.4, "atoms_near": "N 0.20 1.23 -1.46; N 0.15 -1.96 0.26; N -1.08 1.27 1.08; Si 2.45 0.50 -0.58; Ti 1.79 -1.22 1.40; Ti -1.37 -2.00 -0.99; Ti -0.81 2.58 -0.46; Ti -1.26 -0.21 2.51; Ti -1.43 0.55 -2.50; N 0.36 -1.29 2.73; N 2.80 0.70 1.15; N -0.69 -1.38 -2.85; N -2.52 1.81 -1.21; N 0.95 3.21 0.66; Ti -3.11 1.28 0.67; Ti -0.10 2.61 2.27; N -2.92 -0.79 -1.70; N -3.23 -0.54 1.49"}, "at_the_top": {"neighbours": {"N": {"count": 3, "shortest_Å": 1.95, "mean_Å": 2.18}, "Si": {"count": 1, "shortest_Å": 2.49, "mean_Å": 2.49}, "Ti": {"count": 6, "shortest_Å": 2.5, "mean_Å": 2.76}}, "charge_e": -0.21, "volume_Å³": 18.3, "moment_μB": 0.0, "cell's_moment_μB": 0.6, "atoms_near": "N 0.15 1.51 -1.23; N -0.46 -1.81 0.95; Si 2.34 0.73 -0.38; N -1.28 1.63 1.39; Ti -1.35 -0.32 2.08; Ti -1.61 -1.72 -0.84; Ti 1.67 -0.84 1.70; Ti -1.55 0.83 -2.29; Ti -0.89 2.75 -0.20; N -0.89 -1.16 -2.71; N 0.30 -0.84 3.09; N 2.76 1.03 1.36; Ti 0.79 -3.15 0.08; N -3.09 -0.50 -1.56; N -2.63 2.12 -0.99"}, "moving_most_across_the_top": "N, 2.5 Å from the guest", "at_the_end": {"neighbours": {"N": {"count": 5, "shortest_Å": 2.06, "mean_Å": 2.21}, "Si": {"count": 1, "shortest_Å": 2.38, "mean_Å": 2.38}, "Ti": {"count": 10, "shortest_Å": 2.8, "mean_Å": 3.0}}, "charge_e": 0.23, "volume_Å³": 15.1, "moment_μB": 0.0, "cell's_moment_μB": 0.0}, "jump_Å": 2.13, "neighbours_left_behind": 5, "other_atoms_that_moved_over_1_Å": [], "band": [[0.0, 0.0], [0.1, 0.14], [0.2, 0.2], [0.3, 0.35], [0.8, -0.11], [1.1, -0.14], [1.9, -0.44], [2.0, -0.43], [2.2, -0.77], [2.1, -0.85]], "other_bands'_tops_eV": ["0.41"], "moved_with_spin": false, "rise_in_the_cell's_pressure_from_start_to_top_GPa": 0.75, "estimated_change_at_a_relaxed_volume_eV": {"barrier": -0.01}}}, {"hop": 3, "cell": 2, "between_sites_of": "Ti", "no_binding": "The guest's places with and without the vacancy are 1.4 Å apart, so the difference between two sites might count as binding.", "doubts": ["At the start, the guest lies over 1 Å from its place in the hop of the host's own atom."], "substitution_energy_eV": {"r²SCAN": 3.94, "PBEsol": 3.84, "RPBE": 3.73}, "barrier_of_the_host's_own_atom_eV": {"r²SCAN": 0.87, "PBEsol": 0.89, "RPBE": 0.82}, "vacancy's_formation_energy_with_no_guest_eV": {"r²SCAN": 3.94, "PBEsol": 4.28, "RPBE": 3.41}, "in_r²SCAN": {"with_no_vacancy": {"distance_from_the_site_Å": 0.2, "neighbours": {"N": {"count": 6, "shortest_Å": 2.09, "mean_Å": 2.19}, "Ti": {"count": 8, "shortest_Å": 2.6, "mean_Å": 2.98}}, "charge_e": 0.9, "volume_Å³": 13.2, "moment_μB": 0.0}, "at_the_start": {"neighbours": {"N": {"count": 4, "shortest_Å": 2.02, "mean_Å": 2.17}, "Ti": {"count": 6, "shortest_Å": 2.34, "mean_Å": 2.84}}, "charge_e": 0.47, "volume_Å³": 16.5, "moment_μB": 0.0, "atoms_near": "N -0.05 0.39 1.98; N 0.12 -1.09 -1.83; N -2.13 0.09 -0.41; Ti 1.08 1.88 -0.87; N 2.32 -0.02 0.43; Ti 1.99 -0.97 -1.36; Ti 1.69 1.00 1.99; Ti -1.55 -0.44 -2.35; N -1.33 -2.57 0.74; N 1.38 2.66 0.85; Ti -0.22 -2.97 -1.17; Ti -2.82 -1.62 -0.04; N 1.61 -2.89 -0.45; N -0.53 3.31 -0.87; N 2.44 0.66 -2.48"}, "at_the_top": {"neighbours": {"N": {"count": 4, "shortest_Å": 1.91, "mean_Å": 2.15}, "Ti": {"count": 7, "shortest_Å": 2.58, "mean_Å": 3.0}}, "charge_e": 0.73, "volume_Å³": 17.0, "moment_μB": 0.0, "atoms_near": "N -0.31 0.88 1.67; N 2.02 0.64 -0.09; N -0.28 -0.48 -2.05; N -1.55 -1.83 0.38; Ti 1.67 -0.46 -1.91; Ti 1.40 1.68 1.56; N 1.23 -2.42 -0.89; Ti -0.62 -2.38 -1.56; Ti 2.68 -1.30 0.48; N -2.85 0.58 -0.90; Ti 1.57 2.29 -1.28; N 1.51 -2.09 1.73; Ti -1.96 0.13 -2.68; N 1.00 3.24 0.33; Ti -3.23 -1.14 -0.47"}, "moving_most_across_the_top": "the guest", "at_the_end": {"neighbours": {"N": {"count": 5, "shortest_Å": 1.95, "mean_Å": 2.1}, "Ti": {"count": 5, "shortest_Å": 2.64, "mean_Å": 2.84}}, "charge_e": 1.0, "volume_Å³": 13.7, "moment_μB": 0.0}, "jump_Å": 1.78, "neighbours_left_behind": 5, "other_atoms_that_moved_over_1_Å": [], "band": [[0.0, 0.0], [0.0, 0.11], [0.2, 0.28], [0.4, 0.59], [0.8, 0.85], [1.2, 0.62], [1.5, 0.16], [1.7, -0.16], [1.8, -0.18]], "other_bands'_tops_eV": ["0.85"], "moved_with_spin": false, "rise_in_the_cell's_pressure_from_start_to_top_GPa": 0.6, "estimated_change_at_a_relaxed_volume_eV": {"barrier": 0.02}}}, {"hop": 4, "cell": 3, "between_sites_of": "Ti", "doubts": ["Some of these results are doubtful; see the notes after them."], "substitution_energy_eV": {"r²SCAN": 1.8, "PBEsol": 1.73, "RPBE": 1.69}, "activation_over_the_host's_own_atom_eV": {"r²SCAN": 2.12, "PBEsol": 2.24, "RPBE": 1.88}, "barrier_of_the_host's_own_atom_eV": {"r²SCAN": 0.74, "PBEsol": 0.69, "RPBE": 0.67}, "vacancy's_formation_energy_with_no_guest_eV": {"r²SCAN": 3.92, "PBEsol": 4.15, "RPBE": 3.42}, "host_settled_by_eV": {"r²SCAN": 0.02}, "in_r²SCAN": {"with_no_vacancy": {"distance_from_the_site_Å": 0.6, "neighbours": {"N": {"count": 3, "shortest_Å": 2.16, "mean_Å": 2.21}, "Si": {"count": 2, "shortest_Å": 2.46, "mean_Å": 2.46}, "Ti": {"count": 6, "shortest_Å": 2.8, "mean_Å": 3.13}}, "charge_e": 0.01, "volume_Å³": 18.0, "moment_μB": 0.0}, "at_the_start": {"neighbours": {"N": {"count": 3, "shortest_Å": 2.06, "mean_Å": 2.16}, "Si": {"count": 2, "shortest_Å": 2.48, "mean_Å": 2.49}, "Ti": {"count": 5, "shortest_Å": 2.7, "mean_Å": 3.01}}, "charge_e": 0.08, "volume_Å³": 17.7, "moment_μB": 0.0, "atoms_near": "N 0.12 -1.59 1.30; N -2.15 -0.34 0.07; N 2.25 -0.03 0.10; Si -0.86 2.23 -0.65; Si -0.11 0.60 -2.43; Ti -1.59 -1.52 -1.57; Ti 1.98 -1.38 -1.39; Ti 2.23 1.40 -1.37; Si 0.01 -3.03 0.38; Ti 2.06 -1.70 1.50; N 1.07 2.12 2.12; N -1.88 0.23 -2.65; N 1.67 -3.01 -0.17; Si -2.99 -1.20 1.30; Ti 2.80 1.40 1.58"}, "at_the_top": {"neighbours": {"N": {"count": 3, "shortest_Å": 1.9, "mean_Å": 1.97}, "Si": {"count": 1, "shortest_Å": 2.65, "mean_Å": 2.65}, "Ti": {"count": 4, "shortest_Å": 2.76, "mean_Å": 3.12}}, "charge_e": 0.84, "volume_Å³": 19.9, "moment_μB": 1.1, "cell's_moment_μB": 1.7, "moment's_size_in_each_method_μB": {"r²SCAN": 1.1, "PBEsol": 0.0, "RPBE": 0.5}, "atoms_near": "N 1.01 -1.08 -1.19; N 0.01 1.39 1.34; N -2.03 -0.29 0.41; Si -2.22 -0.76 -1.24; Ti -1.99 1.47 1.22; N -1.52 0.05 -2.54; N -0.33 -1.54 2.55; Ti 0.03 3.01 0.17; N 1.88 2.45 -0.51; Ti -2.16 -1.81 1.74; Si 0.86 -2.54 -2.08; Ti 3.01 -1.25 -0.96; N -2.16 -2.53 -1.25"}, "moving_most_across_the_top": "the guest", "at_the_end": {"neighbours": {"N": {"count": 4, "shortest_Å": 1.92, "mean_Å": 2.01}, "Ti": {"count": 5, "shortest_Å": 2.88, "mean_Å": 3.1}}, "charge_e": 0.95, "volume_Å³": 17.5, "moment_μB": 0.0, "cell's_moment_μB": 0.5}, "jump_Å": 3.51, "neighbours_left_behind": 8, "other_atoms_that_moved_over_1_Å": ["N 1.3"], "band": [[0.0, 0.0], [0.0, 0.12], [0.1, 0.24], [0.9, 0.92], [1.6, 1.73], [1.9, 1.97], [2.3, 1.7], [2.3, 2.25], [2.7, 2.71], [3.2, 1.97], [3.5, 1.47]], "moved_with_spin": false, "rise_in_the_cell's_pressure_from_start_to_top_GPa": 1.13, "estimated_change_at_a_relaxed_volume_eV": {"barrier": -0.05}}, "notes_on_the_results": {"doubts": ["The single points' electronic states put r²SCAN's barrier about 0.1 eV lower than those in which the atoms were moved.", "For the host's own atom: The motion across the top is chiefly that of other atoms, so the barrier of the hopping atom's own step may differ.", "At the start, a host atom lies over 1 Å from its place in the hop of the host's own atom."]}}], "run_times": ["r²SCAN relaxations and elastic bands in our DFT code, for a hop into a vacancy, 8 runs (119 atoms): 31 to 126 s each on one H200.", "searches for lower electronic states, and single points in r²SCAN, PBEsol and RPBE, in our DFT code, 15 runs (119 to 120 atoms): 33 to 146 s each on one H200.", "a search for paths on the learned potential PET-MAD-S 1.6, 4 runs (119 atoms): 537 to 1,018 s each on 4 vCPUs (AMD EPYC, Intel Xeon).", "r²SCAN relaxations in our DFT code, of a guest on the host's site, 4 runs (120 atoms): 155 to 242 s each on 8 vCPUs (AMD EPYC, Intel Xeon).", "r²SCAN relaxation of an element's crystal in our DFT code, 2 runs (2 atoms): 12 s each on 8 vCPUs (AMD EPYC).", "PBEsol relaxation of an element's crystal in our DFT code, 2 runs (2 atoms): 8 to 9 s each on 8 vCPUs (AMD EPYC).", "RPBE relaxation of an element's crystal in our DFT code, 2 runs (2 atoms): 8 s each on 8 vCPUs (AMD EPYC).", "searches for lower electronic states, and single points in r²SCAN, PBEsol and RPBE, in our DFT code (120 atoms): 41 s on one H100."]}